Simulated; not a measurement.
{"formula": "Pd6Ag2BP", "space_group": "R-3", "property": "relaxed structure and formation energy", "method": {"name": "r²SCAN", "program": "dft", "known_error": "On alloys and other crystals with few anions or none in our tests, it missed measured formation enthalpies by 0.05 eV per atom and volumes by 1.5% on average. Its competing phases and elements may have used any of our builds. Put on one zero, their energies agreed within 0.13 meV per atom in nine of ten, but about one magnetic run in fifty ended in another state."}, "notes": ["A learned potential took the relaxation's first steps, and DFT finished it. No distortion of lower symmetry was looked for, except any that an order of spins or orbitals brings, so the crystal may be unstable against one.", "The hull is built from a list of measured and predicted phases of these elements, in the same method. Most of those were relaxed by a learned potential and then loosely by DFT, which in a few left the potential's cell as it was.", "In our tests the cohesive energies of 22 transition metals missed by 0.4 eV per atom on average, and a compound carries its elements' errors in proportion.", "The states at the Fermi level are averaged over about 0.1 eV.", "Our list of phases has no other structure of this formula, so none was compared."], "caution": "Some of these results are doubtful; see the notes after them.", "values": {"formation_energy_eV_per_atom": -0.259, "energy_above_hull_meV_per_atom": 59, "cohesive_energy_eV_per_atom": 4.25, "band_gap_eV": 0.0, "states_at_fermi_level_per_eV_per_atom": 0.24, "unenhanced_sommerfeld_coefficient_mJ_per_K2_per_mol_of_atoms": 0.57, "density_g_per_cm3": 9.81, "volume_Å3_per_atom": 15.17, "magnetic_order": "none", "dimensions_of_bonding": 3, "is_polar": false, "nearest_neighbours_Å": {"Pd–B": 2.08, "Pd–P": 2.38, "Ag–P": 2.69}, "neighbours": {"Pd": "1 B at 2.08 Å, 1 P at 2.38 Å (B–Pd–P 147°), 3 Ag (1 at 2.76, 1 at 2.87 and 1 at 2.93 Å) and 7 Pd at 2.81 to 3.02 Å", "Ag": "1 P at 2.69 Å and 9 Pd (3 at 2.76, 3 at 2.87 and 3 at 2.93 Å)", "B": "6 Pd at 2.08 Å [BPd₆ octahedron]", "P": "6 Pd at 2.38 Å and 2 Ag at 2.69 Å [PPd₆Ag₂ cube]"}, "shortest_distances_of_other_pairs_Å": {"Ag–Ag": 3.89}, "lowest_mixture_of_other_formulas": [{"formula": "Pd20Ag3P6", "space_group": "Fm-3m", "share_of_atoms": 0.483, "formation_energy_eV_per_atom": -0.448, "structure_is_by_analogy": true}, {"formula": "Pd2B", "space_group": "Pnnm", "share_of_atoms": 0.25, "formation_energy_eV_per_atom": -0.277, "structure_is_from": "the Materials Project"}, {"formula": "PdAg3", "space_group": "P4/mmm", "share_of_atoms": 0.2, "formation_energy_eV_per_atom": -0.075, "structure_is_by_analogy": true}, {"formula": "Pd3B", "space_group": "Pnma", "share_of_atoms": 0.067, "formation_energy_eV_per_atom": -0.266, "structure_is_from": "the Materials Project"}], "energy_above_that_mixture_meV_per_atom": 59}, "structure": {"cell": {"a": 6.437, "c": 12.684}, "sites": [["Pd", "18f", 0.0509, 0.4393, 0.7648], ["Ag", "6c", 0, 0, 0.2878], ["B", "3a", 0, 0, 0], ["P", "3b", 0, 0, 0.5]], "relaxed_in": "r²SCAN", "before_relaxation": {"source": "a calculated one from the Alexandria database", "space_group": "P-1", "cell": {"a": 5.602, "b": 5.723, "c": 5.77, "alpha": 72.03, "beta": 72.27, "gamma": 64.64}, "sites": [["Pd", "2i", 0.1635, 0.847, 0.3187], ["Pd", "2i", 0.2607, 0.6631, 0.8573], ["Pd", "2i", 0.3028, 0.165, 0.8165], ["Ag", "2i", 0.2154, 0.3173, 0.3106], ["B", "1a", 0, 0, 0], ["P", "1h", 0.5, 0.5, 0.5]]}}, "notes_on_the_results": {"notes": ["The crystal's relaxation moved far from the starting structure.", "The crystal's relaxation began in space group P-1 with 10 atoms in the primitive cell, and ended within 0.03 Å of the higher symmetry of space group R-3.", "The formation energy is relative to fcc Pd (ferromagnetic in r²SCAN, unlike the real metal; the moments lower that metal by about 10 meV per Pd atom), fcc Ag, α-rhombohedral B and black P (measured enthalpies usually start from red P or else from white P, which lies higher).", "No lower state came from starting with parallel spins.", "It has no gap, as the valence and conduction bands overlap, by at least 0.68 eV."]}, "run_times": {"relaxation_and_ground_state": ["The learned potential PET-MAD, first guess at the structure, which DFT may not use (10 atoms): 9 s on 4 vCPUs (AMD EPYC).", "r²SCAN single point (10 atoms, 4×4×4 k-mesh, spin-polarised): 13 s on 4 vCPUs (AMD EPYC).", "r²SCAN single point, 3 runs (10 atoms, 240 k-points, light settings): from 10 s to 12 s (spin-polarised) on 16 vCPUs, summing to 34 s.", "r²SCAN relaxation, 3 runs (10 atoms): from 23 s (252 k-points, 5 steps) to 42 s (640 k-points, 3 steps) on 16 vCPUs, summing to 90 s.", "r²SCAN single point with band energies, 3 runs (10 atoms, 288 k-points): from 14 s (bands at 67 k-points) to 20 s (bands at 684 k-points) on 16 vCPUs (AMD EPYC), summing to 51 s.", "Together these used 48 vCPU-minutes."]}}